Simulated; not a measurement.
{"title": "A matched pair for the selective deposition of Ru: Ru(EtCp)₂, with no inhibitor, on Mo(110) and on SiOCH", "precursor": "Ru(EtCp)₂ [bis(ethylcyclopentadienyl)ruthenium]", "co-reactant": "H₂ [hydrogen]", "series": ["Selective deposition: Ru(EtCp)₂ [bis(ethylcyclopentadienyl)ruthenium], with no inhibitor, on two surfaces. The first is each member in turn, and the second is methylated amorphous SiO₂ (a model of SiOCH), with 2.8 Si–CH₃ and 1.4 OH per nm²", "Selective deposition: each precursor, with no inhibitor, on two surfaces. The first is bare Mo(110), and the second is methylated amorphous SiO₂ (a model of SiOCH), with 2.8 Si–CH₃ and 1.4 OH per nm²"], "method": "Plane-wave PAW DFT, on periodic slabs. Learned potentials quenched any glass and proposed the poses and paths, and r²SCAN+rVV10 refined the lowest, so it gives the structures, bond lengths and charges. The other functionals' energies are single points on those structures, with hybrids only where the slab has a gap. A lower pose or path may exist, and only a few sorts of first reaction were searched.", "known_errors": "Such calculations failed our test of whether they predict a measured selectivity. A kinetic rule, which we fixed beforehand, turned their energies into a call of growth on one surface, on the other, or with no selectivity. It was right for 22 of 50 published cases (44%), where always saying “no selectivity” is right for 25. Of the 25 selective cases it got 6 and had 3 backwards, and it called 9 of the other 25 selective. Where all the functionals agreed it was right for 19 of 38. On 24 further cases it got 11, as does that same guess. This tests the slabs, the energies and that rule together, and says nothing of any one energy's accuracy. The simpler comparisons of rates that are given here weren't tested themselves, and neither they nor the methods' agreement should be read as a forecast of whether or where a film grows. Each surface is one small, ideal patch, which is taken to stay as it is. A rate is that of the most reactive site that was found, however scarce, so a face with few such sites can seem as reactive as one with many. Steps, grain boundaries, dirt, later reactions, the precursor's decomposition in the gas and the growth of nuclei are left out, so a ratio of first steps' rates isn't a film's selectivity. This method's transition states missed our check against measurements: r²SCAN+rVV10 put 18 of 19, mostly of small molecules on silicon and metals, lower against the gas than experiments do, and was off by 0.38 eV on average (76% of their mean size, or 3.7 decades in a rate at 250 °C), and rev-vdW-DF2 by 0.30 eV (59%). A second check judged r²SCAN+rVV10's mean errors by pass marks that we fixed beforehand. Its measurements are mostly of small molecules, and its desorptions mostly of weakly bound ones, near 200 K. The 55 free-energy barriers to desorption from metals were 22% off, mostly too high, which passes, but is no better than guessing one value for all (rev-vdW-DF2 was 30% off, mostly too low, and misses). Without Au and Ag r²SCAN+rVV10's error is 32%, which would miss. The 31 on bare oxides and graphite were 18% off, which passes (rev-vdW-DF2 was 29% off, and misses). The 20 prefactors of desorption were 1.5 decades off, mostly too high, which only just passes, but is no better than guessing one value for all. The 16 free-energy barriers to a first reaction on metals were 26% off, mostly too low, which misses (rev-vdW-DF2 was 26% off, mostly too low, and misses). The 14 free-energy barriers to a layer's decomposition on metals were 51% off, mostly too high, which misses, and is no better than guessing one value for all (rev-vdW-DF2 was 50% off, and misses). The worst was four times too high, in a perfect layer that left its fragments no free site, and 3 more layers gave no value. The 10 chances that a precursor reacts at a collision were 4.2 decades off, too high in 8, which misses, and is no better than guessing one value for all (rev-vdW-DF2 was 4.0 decades off, too high in 8, and misses). About half of those references are our estimates from the dose that saturates a face, whereas the calculation is for its best site. The 12 chances that H₂ or CH₄ reacts at a collision with a metal were 1.6 decades off, too high in 12, which passes (rev-vdW-DF2 was 1.0 decades off, too high in 10, and passes). The 43 full layers' densities were 27% off, which misses. On metals the outcome was right for 42 of 43 molecules that react on heating, and 18 of 27 that leave whole, which misses. Another 5 of its slowest cases hadn't ended. No rate was checked for a precursor of Mo, Ru or Hf, on a native oxide, or for any precursor on a layer. The SiOCH slab may not be in its lowest form. ", "definitions": "Energies are electronic ones, in eV, with no zero-point term. A binding energy, a top and a reaction energy count from the surface and the molecule apart, and are negative where they lie lower. A reaction's top is its highest saddle, or what stands in for one, and its products may lie higher still. Its barrier is that top above the whole molecule's bound state, as it's given. No barrier was searched between that state and the gas or a path's start, so the desorption barrier is taken as the binding's size. A reaction's values are those of the site where its path was followed, and its product may lie lower at another. A table of the fastest reaction's rates takes each method's own fastest at each temperature. A star marks what is bound to the surface, and ·H a molecule or ligand that has taken up a hydrogen.", "rates": {"about": "Rates are by transition-state theory, from each named method's energies on r²SCAN+rVV10's structures, with a value for each temperature. The spread is the range of the methods' logarithms. rev-vdW-DF2 and optB88-vdW are close kin, so their agreement shows little. Gases are ideal, with their translation, rigid rotation, symmetry number and spin. Calculated vibrations are r²SCAN+rVV10's harmonic ones, of the whole molecule and of the surface's light atoms that it engages. A small imaginary one counts as real, and any under 50 cm⁻¹ is raised to that. Estimated vibrations come from a rule of ours, which turns a gas's rigid motions into soft vibrations and is fitted to calculated ones, so their prefactors are only typical ones. On 919 calculated states, most of them outside that fit, it misses the free energy's thermal part by 12% on average (about 13-fold in a rate at 280 °C), and by far more with bulky ligands, so it's shifted to match a like calculated state where there is one. Every site is taken to cover 0.2 nm², to match the calculated one, to ignore its neighbours and to trap each molecule that strikes it while it's empty. Desorption follows from that by detailed balance. “At once” marks a constant over kT/h, about 10¹³ s⁻¹, where this theory fails and no spread is given. A reaction's rate is how fast an unreacted site is converted for good, if that were its only reaction. A product can fall back until its by-product leaves, or until a further step uses it up, which is assumed to take a second. Only the time that a site spends unreacted is counted, so a rate can exceed that step's. An H atom that splits off an arriving molecule on a metal is assumed not to return. The rate includes the wait for a molecule, so it can't exceed the collisions, and methods that all reach that limit may still differ on the barrier. Tunnelling, other conformers and a weakly bound molecule's free gliding are left out, so the spread isn't the whole error. These are single steps on an ideal face, and not rates of growth.", "celsius": [150, 250, 350], "pressures_Pa": {"precursor": 10, "co-reactant": 100}}, "surfaces": {"Mo(110)": {"is": "bare Mo(110)", "work_function_eV": {"r²SCAN+rVV10": 4.74}}, "SiOCH": {"is": "methylated amorphous SiO₂ (a model of SiOCH), with 2.8 Si–CH₃ and 1.4 OH per nm²", "note": "This is one patch of 1.5 nm² of one glass, whose sites differ from each other and from other patches'. It has strained small rings, and hollows about 5 Å deep. Its methyls are all on top, where a real low-k film also has them inside, and often pores.", "slab's_band_edges_from_the_vacuum_eV": {"r²SCAN+rVV10": {"highest_filled": -7.73, "lowest_empty": -1.43}, "HSE06-D3(BJ)": {"highest_filled": -8.57, "lowest_empty": -1.24}}}}, "precursor_on_the_clean_surfaces": {"SiOCH": {"cell": "1.45 nm², 109 atoms before the gas, 1×1 k-points and 540 eV", "whole_molecule": {"held_by": "no bond or hydrogen bond, going by distances", "shortest_distances_Å": {"its C to the face's H": 2.1}, "bader_charge_of_the_bound_molecule_e": 0.03, "binding_energy_eV": {"r²SCAN+rVV10": -0.84, "rev-vdW-DF2": -0.77, "optB88-vdW": -1.1, "HSE06-D3(BJ)": -0.97, "ωB97M-V": -0.9, "spread": "0.33 eV (39%)"}, "vibrations": "calculated", "desorption": {"log10_prefactor_per_second_at_250_C": 17.3, "log10_rate_constant_per_second": {"r²SCAN+rVV10": [8.6, 10.3, 11.4], "rev-vdW-DF2": [9.3, 10.9, 11.9], "optB88-vdW": [5.5, 7.8, 9.3], "HSE06-D3(BJ)": [7.0, 9.0, 10.3], "ωB97M-V": [7.8, 9.6, 10.8], "spread": [3.8, 3.1, 2.6]}}}, "fastest_reaction_by_r²SCAN+rVV10_at_250_C": {"equation": "O–H* + Ru(EtCp)₂ → O–Ru(EtCp)* + EtCpH", "doubts": ["Some of these results are doubtful; see the notes after them."], "sort": "exchange of its EtCp with the face's O–H", "lengths_at_its_top_Å": {"O–H, parting": 1.24, "H–C, forming": 1.35, "Ru–O, forming": 2.17}, "reaction_energy_with_the_by_product_in_the_gas_eV": {"r²SCAN+rVV10": 1.98, "rev-vdW-DF2": 1.89, "optB88-vdW": 1.57, "HSE06-D3(BJ)": 1.96, "ωB97M-V": 2.02, "spread": "0.45 eV (23%)"}, "desorption_barrier_of_the_by_product_eV": {"r²SCAN+rVV10": 1.73, "rev-vdW-DF2": 1.62, "optB88-vdW": 1.71, "HSE06-D3(BJ)": 1.57, "ωB97M-V": 1.57, "spread": "0.16 eV (9%)"}, "vibrations": "calculated", "log10_prefactor_per_second_at_250_C": 12.2, "notes_on_the_results": {"doubts": ["A stretch of its way has no located saddle, and a higher one may lie there."]}}, "log10_rate_of_the_fastest_reaction_per_site_per_second": {"r²SCAN+rVV10": [-18.6, -14.5, -11.5], "rev-vdW-DF2": [-17.8, -13.6, -10.9], "optB88-vdW": [-13.9, -10.6, -8.3], "HSE06-D3(BJ)": [-18.7, -14.3, -11.4], "ωB97M-V": [-19.5, -15.1, -12.5], "spread": [5.6, 4.5, 4.2]}}}, "co_reactant_on_the_clean_surface": {"Mo(110)": {"cell": "1.12 nm², 64 atoms before the gas, 3×3 k-points and 510 eV", "whole_molecule": {"held_by": "2 bonds between its H and the face's Mo", "shortest_distances_Å": {"its H to the face's Mo": 1.88}, "its_most_stretched_bond": "H–H, by 17%", "bader_charge_of_the_bound_molecule_e": -0.17, "binding_energy_eV": {"r²SCAN+rVV10": -0.5, "rev-vdW-DF2": -0.4, "optB88-vdW": -0.35, "spread": "0.15 eV (30%)"}, "vibrations": "calculated", "desorption": {"log10_prefactor_per_second_at_250_C": 14.5, "log10_rate_constant_per_second": {"r²SCAN+rVV10": [9.2, 10.2, 10.9], "rev-vdW-DF2": [10.3, 11.1, 11.7], "optB88-vdW": [10.9, 11.6, 12.1], "spread": [1.7, 1.4, 1.2]}}}, "fastest_reaction_by_r²SCAN+rVV10_at_250_C": {"equation": "H₂ → H* + H*", "sort": "scission of its H–H bond", "lengths_at_its_top_Å": {"H–H, parting": 1.06}, "bader_charge_of_the_gas's_atoms_at_its_end_e": -0.98, "barrier_eV": {"r²SCAN+rVV10": 0.05, "rev-vdW-DF2": 0.07, "optB88-vdW": 0.08, "spread": "0.03 eV"}, "top_eV": {"r²SCAN+rVV10": -0.45, "rev-vdW-DF2": -0.34, "optB88-vdW": -0.27, "spread": "0.18 eV (40%)"}, "reaction_energy_eV": {"r²SCAN+rVV10": -1.62, "rev-vdW-DF2": -1.41, "optB88-vdW": -1.33, "spread": "0.29 eV (18%)"}, "vibrations": "calculated"}, "log10_rate_of_the_fastest_reaction_per_site_per_second": {"r²SCAN+rVV10": [6.3, 6.2, 6.2], "rev-vdW-DF2": [6.3, 6.2, 6.1], "optB88-vdW": [6.2, 6.2, 6.1], "spread": [0.1, 0.0, 0.1]}}}, "co_reactant_on_what_the_precursor_leaves_at_250_C": {"SiOCH": {"the_fragment": "It's the product of O–H* + Ru(EtCp)₂ → O–Ru(EtCp)* + EtCpH. The fragment is taken as given. By r²SCAN+rVV10 at 250 °C and 10 Pa it forms at 10^-14.5 s⁻¹ for each site. That first reaction has doubts of its own. An atom that is called the face's may be the fragment's.", "cell": "1.45 nm², 125 atoms before the gas, 1×1 k-points and 540 eV", "whole_molecule": {"held_by": "2 bonds between its H and the face's Ru", "shortest_distances_Å": {"its H to the face's Ru": 1.72}, "its_most_stretched_bond": "H–H, by 15%", "bader_charge_of_the_bound_molecule_e": -0.03, "binding_energy_eV": {"r²SCAN+rVV10": -0.53, "rev-vdW-DF2": -0.43, "optB88-vdW": -0.41, "HSE06-D3(BJ)": -0.53, "ωB97M-V": -0.49, "spread": "0.12 eV (23%)"}, "vibrations": "calculated", "desorption": {"log10_prefactor_per_second_at_250_C": 15.3, "log10_rate_constant_per_second": {"r²SCAN+rVV10": [10.1, 11.1, 11.8], "rev-vdW-DF2": [11.3, 12.1, 12.6], "optB88-vdW": [11.5, 12.2, 12.7], "HSE06-D3(BJ)": [10.1, 11.1, 11.8], "ωB97M-V": [10.6, 11.5, 12.1], "spread": [1.4, 1.1, 0.9]}}}, "fastest_reaction_by_r²SCAN+rVV10_at_250_C": {"equation": "Ru(EtCp)* + H₂ → RuH* + EtCpH", "doubts": ["Some of these results are doubtful; see the notes after them."], "sort": "transfer of its hydrogen to the fragment's EtCp", "lengths_at_its_top_Å": {"H–H, parting": 2.02, "H–C, forming": 1.5, "Ru–H, forming": 1.54}, "reaction_energy_with_the_by_product_in_the_gas_eV": {"r²SCAN+rVV10": 3.14, "rev-vdW-DF2": 3.48, "optB88-vdW": 3.49, "HSE06-D3(BJ)": 3.05, "ωB97M-V": 3.08, "spread": "0.44 eV (14%)"}, "the_same_with_the_product_settled_to_a_lower_form_which_the_rates_do_not_use_eV": {"r²SCAN+rVV10": 3.03, "rev-vdW-DF2": 3.35, "optB88-vdW": 3.36, "HSE06-D3(BJ)": 2.93, "ωB97M-V": 2.91, "spread": "0.45 eV (15%)"}, "desorption_barrier_of_the_by_product_eV": {"r²SCAN+rVV10": 3.23, "rev-vdW-DF2": 3.51, "optB88-vdW": 3.51, "HSE06-D3(BJ)": 3.06, "ωB97M-V": 2.91, "spread": "0.60 eV (19%)"}, "vibrations": "calculated", "log10_prefactor_per_second_at_250_C": 13.3, "notes_on_the_results": {"doubts": ["By r²SCAN+rVV10 at 250 °C its product mostly falls back, so its rate rests on the assumed further step, and would be higher if that is quicker.", "Another proposed path, which might be lower, came to nothing in DFT.", "The total spin changes on its way, and that crossing wasn't calculated."]}}, "other_reactions": [{"equation": "Ru(EtCp)* + H₂ → RuH(EtCp)* + H*, with that H on an atom that held the fragment", "doubts": ["Some of these results are doubtful; see the notes after them."], "r²SCAN+rVV10": {"reaction_energy_eV": 0.22}, "notes_on_the_results": {"doubts": ["At 250 °C its product mostly falls back.", "Its reaction energy is that of a lower form of the product, to which no way was calculated."]}}]}}, "comparison": {"about": "These are calculated steps on ideal slabs, and no forecast of whether or where a film grows, even where the methods agree. A rule that we built on such steps called 22 of 50 published cases of selective deposition rightly (44%), where always saying “no selectivity” gets 25. What follows comes from the same states as the rates above. The precursor's uptake is how often an empty site gains it for at least a second. Where the bound molecule stays that long, every collision is assumed to count, less any that a calculated saddle before that state turns back. Otherwise it's the collisions times the chance of its likeliest reaction that leaves its central atom there. It has a range where a product can fall back or carry that atom off, or where the whole molecule, if it ignored its neighbours, would fill most sites but leaves within a second, as the further step that uses that state up takes a second or no time. Where r²SCAN+rVV10 has a by-product leave within that second, its calculated exit is the further step, and gives no range.", "log10_of_the_precursor's_uptake_on_Mo(110)_over_that_on_SiOCH": {"r²SCAN+rVV10": ["18.8 to 22.8", 18.6, 15.6], "rev-vdW-DF2": ["19.1 to 22.0", 17.8, 15.0], "optB88-vdW": ["14.4 to 18.1", 14.7, 12.4], "spread": [4.7, 3.9, 3.2]}, "at_250_C": "By r²SCAN+rVV10, on Mo(110) the precursor binds by 3.4 eV and stays, and is assumed to be taken up at every collision, which is an upper limit, as any barrier on its way in is left out. On Mo(110) its bound state already has a bond far longer than in the gas, and so is partly reacted. On SiOCH the precursor is taken up by reacting (O–H* + Ru(EtCp)₂ → O–Ru(EtCp)* + EtCpH), at under 10^-10 s⁻¹. On SiOCH part of that reaction's way has no calculated top, so the rate may be too high. Its calculated uptake is at least tenfold faster on Mo(110) by all 3 methods."}, "run_times": {"about": "Measured hours of all the calculations that this pair draws on, most of which other records share. A card is a GPU.", "programs": ["dft", "dft", "PET-MAD-S 1.6.0", "dft-python", "simple-dftd3 1.7"], "r²SCAN+rVV10": {"core_hours": 725.65, "card_hours": 0.47}, "rev-vdW-DF2": {"core_hours": 40.41}, "optB88-vdW": {"core_hours": 40.65}, "HSE06-D3(BJ)": {"core_hours": 10.07, "card_hours": 0.12}, "ωB97M-V": {"core_hours": 32.08, "card_hours": 0.28}, "searches, and other runs": {"core_hours": 194.52, "card_hours": 0.1}}}